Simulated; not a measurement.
{"formula": "Cr3RhB3", "space_group": "Cmcm", "property": "plasma frequency and Fermi velocity", "method": {"name": "r²SCAN", "program": "The DFT code and BoltzTraP2 26.3.1", "known_error": "In our tests on 28 metals, its plasma frequencies missed the measured ones by 13% in the median and were mostly too high, most of all in the magnets Fe and FeSn, at 1.7 and 2.6 times the measured."}, "notes": ["BoltzTraP2 interpolated the bands from 714 irreducible k-points. The sums over the Fermi surface are at 300 K, without spin–orbit coupling. The plasma frequency is Drude's, unscreened. All electrons are taken to have one mean free path λ, which isn't calculated. Correlations that make electrons heavier are left out.", "These are the figures of the magnetic order that is given, and can change much with that order.", "The remaining notes are on the crystal's structure and ground state.", "r²SCAN puts the magnetic metals Cr, Fe and Co too low in energy beside many of their compounds, so one that has been made can seem unstable, most of all where that element is among its competing phases.", "r²SCAN can give a metal moments that are too large, or that the real one lacks, and can choose the wrong order."], "structure": {"cell": {"a": 2.982, "b": 8.331, "c": 11.006}, "sites": [["Cr", "4c", 0, -0.0003, 0.25], ["Cr", "8f", 0, 0.2858, 0.1165], ["Rh", "4a", 0, 0, 0], ["B", "4c", 0, 0.7096, 0.25], ["B", "8f", 0, 0.4088, 0.619]], "relaxed_in": "r²SCAN", "starting_structure": "a guess, made by putting other elements into a known structure and scaling its cell"}, "values": {"plasma_frequency_eV": 1.69, "rms_fermi_velocity_1e5_m_per_s": 1.9, "resistivity_times_mean_free_path_1e-16_ohm_m2": 35.5, "lowest_plasma_frequency_eV": 0.94, "highest_plasma_frequency_eV": 2.35, "resistivity_times_mean_free_path_along_best_axis_1e-16_ohm_m2": 20.6, "resistivity_times_mean_free_path_along_worst_axis_1e-16_ohm_m2": 93.6}, "ground_state": {"method": "r²SCAN", "program": "dft", "energy_above_hull_meV_per_atom": 110, "magnetic_order": "antiferromagnetic"}, "notes_on_the_results": {"notes": ["The plasma frequency is 2.35 eV along a, 1.48 along b and 0.94 along c, with a root mean square of 1.69. On their own k-mesh, these sums have 0.30 states per eV and atom at the Fermi level.", "The resistivity times λ is 20.6 × 10⁻¹⁶ Ω m² along a, 39.6 along b and 93.6 along c, with a harmonic mean of 35.5."]}, "run_times": {"this_property": ["r²SCAN single point with band energies, 6 runs (14 atoms, 648 k-points, spin-polarised): from 28 s (bands at 114 k-points) to 72 s (bands at 320 k-points) on 16 vCPUs (AMD EPYC), summing to 5.1 min.", "BoltzTraP2, band interpolation and Boltzmann transport, 3 runs (14 atoms, 14 bands): from 6 s (114 irreducible k-points) to 8 s (714 irreducible k-points) on 4 vCPUs (AMD EPYC), summing to 21 s.", "Together these used 84 vCPU-minutes."]}}